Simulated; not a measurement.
{"formula": "Ti2MnCoPt2Al2", "space_group": "P-4m2", "property": "plasma frequency and Fermi velocity", "method": {"name": "r²SCAN", "program": "The DFT code and BoltzTraP2 26.3.1", "known_error": "In our tests on 28 metals, its plasma frequencies missed the measured ones by 13% in the median and were mostly too high, most of all in the magnets Fe and FeSn, at 1.7 and 2.6 times the measured."}, "notes": ["BoltzTraP2 interpolated the bands from 288 irreducible k-points. The sums over the Fermi surface are at 300 K, without spin–orbit coupling. The plasma frequency is Drude's, unscreened. All electrons are taken to have one mean free path λ, which isn't calculated. Correlations that make electrons heavier are left out.", "These are the figures of the magnetic order that is given, and can change much with that order.", "The remaining notes are on the crystal's structure and ground state.", "r²SCAN puts the magnetic metals Cr, Fe and Co too low in energy beside many of their compounds, so one that has been made can seem unstable, most of all where that element is among its competing phases.", "r²SCAN can give a metal moments that are too large, or that the real one lacks, and can choose the wrong order."], "caution": "Some of these results are doubtful; see the notes after them.", "structure": {"cell": {"a": 4.259, "c": 6.082}, "sites": [["Ti", "2g", 0, 0.5, 0.2478], ["Mn", "1a", 0, 0, 0], ["Co", "1c", 0.5, 0.5, 0.5], ["Pt", "1b", 0.5, 0.5, 0], ["Pt", "1d", 0, 0, 0.5], ["Al", "2g", 0, 0.5, 0.7487]], "relaxed_in": "r²SCAN", "starting_structure": "a calculated one from the Open Quantum Materials Database"}, "values": {"plasma_frequency_eV": 1.34, "rms_fermi_velocity_1e5_m_per_s": 2.56, "resistivity_times_mean_free_path_1e-16_ohm_m2": 71.8, "lowest_plasma_frequency_eV": 0.95, "highest_plasma_frequency_eV": 1.49, "resistivity_times_mean_free_path_along_best_axis_1e-16_ohm_m2": 58.3, "resistivity_times_mean_free_path_along_worst_axis_1e-16_ohm_m2": 134}, "ground_state": {"method": "r²SCAN", "program": "dft", "energy_above_hull_meV_per_atom": 28, "magnetic_order": "antiferromagnetic"}, "notes_on_the_results": {"notes": ["The plasma frequency is 1.49 eV in the ab plane and 0.95 along c, with a root mean square of 1.34. On their own k-mesh, these sums have 0.14 states per eV and atom at the Fermi level.", "The resistivity times λ is 58.3 × 10⁻¹⁶ Ω m² in the ab plane and 134 along c, with a harmonic mean of 71.8.", "In this method it has few carriers, whose number rests on a slight overlap of the bands, so these figures are only rough."]}, "run_times": {"this_property": ["r²SCAN single point with band energies, 5 runs (16 atoms, 400 k-points, spin-polarised): from 35 s (bands at 46 k-points) to 1.8 min (bands at 320 k-points) on 16 vCPUs (AMD EPYC), summing to 6.0 min.", "BoltzTraP2, band interpolation and Boltzmann transport, 3 runs (16 atoms): from 4 s (12 bands, 46 irreducible k-points) to 7 s (14 bands, 288 irreducible k-points) on 4 vCPUs (AMD EPYC), summing to 15 s.", "Together these used 97 vCPU-minutes."]}}